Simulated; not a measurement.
{"material": "Cmcm SrSn(010) on Fm-3m TaC(100)", "family": "joints between two conductors", "design": {"substrate": "TaC", "film": "SrSn", "fit": 1}, "method": "One abrupt interface between two stoichiometric slabs in vacuum, at 0 K, with the film strained to the substrate. Indices are on the axes of each space group's standard setting. Each crystal was relaxed beforehand in r²SCAN+rVV10 in VASP. The learned potential PET-MAD ranked its faces and endings, and with D3 chose the arrangement, and but for magnetic metals and some other magnets set the film's thinning and inner displacements and each slab's far face, which DFT holds as they are. r²SCAN+rVV10 in our DFT code (PAW, 480 eV, dipole correction) relaxed up to 6 Å on each side of the interface, and the same atoms of each slab alone, for up to three pairs of endings. The values are those of the pair with the highest work of separation less the cost of its two cuts, which is the potential's less what the bare slabs gain in DFT.", "check_against_measurements": {"summary": "The works were compared with published values for 30 pairs. The 6 pairs of solid elements, whose values rest on estimated surface energies, were 0.27 J/m² off (root mean square), but the 24 of a metal on a carbide, nitride or boride, mostly measured as liquid drops and then raised by 28% (the median by which the solid metals' calculated surface energies exceed their liquids' measured surface tensions), were 1.3 J/m² too high on average, and their differences hardly beat predicting none (1.15 against 1.26 J/m²). The work functions of 41 faces, nearly all of elements, were 0.31 eV off, and 0.11 eV too low on average. Works between other compounds, and the distance, are unchecked. About a fifth of the library was added after this comparison: most of its magnets, ordered alloys and semimetals, every crystal of over 24 atoms, and those with Pr, Nd or a noble gas.", "properties": {"work of separation": {"bar": "missed, with an error in a change of 1.18 J/m², against a bar of 0.45 and 1.44 for predicting no change", "least_change_taken_as_resolved": "1.45 J/m²"}, "contact potential": {"bar": "missed, with an error in a change of 0.41 eV, against a bar of 0.30 and 0.82 for predicting no change", "least_change_taken_as_resolved": "0.45 eV"}}}, "warnings": ["Nothing tests how far the two crystals would react in time, or whether this interface could be grown. Other faces, endings or oxygen contents can give very different values."], "substrate": {"formula": "TaC", "space_group": "Fm-3m", "lattice_lengths_A": [4.455, 4.455, 4.455], "face": "(100)", "cells_in_the_ending": 1, "outer_planes_before_relaxing": "TaC, TaC at 2.2 Å", "on_the_relaxed_bare_face": "each element's outermost atom lies at a depth of 0.0 Å for C and 0.2 Å for Ta", "bare_work_function_eV": 3.63}, "film": {"formula": "SrSn", "space_group": "Cmcm", "lattice_lengths_A": [5.071, 12.067, 4.5], "face": "(010)", "cells_in_the_ending": 1, "outer_planes_before_relaxing": "Sr, Sn at 0.7 Å, Sn at 2.6 Å", "on_the_relaxed_bare_face": "each element's outermost atom lies at a depth of 0.0 Å for Sr and 0.5 Å for Sn", "note": "The lattice lengths are the unstrained crystal's, and the bare levels the strained film's.", "bare_work_function_eV": 2.17}, "fit": "5 cells of SrSn(010) on 12 of TaC(100), with [10-1] along [01-3], in 119.1 Å² and 184 atoms; the film is strained by +3.9% and +0.5% in the plane and −0.8% along its normal", "values": {"work_of_separation_J_per_m2": 0.97, "shortest_distance_across_A": 2.82, "contact_potential_eV": -1.46}, "standard_errors": {}, "definitions": {"work_of_separation_J_per_m2": "The energy to part the interface into two relaxed slabs, with the film still strained.", "shortest_distance_across_A": "The shortest distance between an atom of the substrate and one of the film.", "contact_potential_eV": "The film's work function less the substrate's, on the bare faces that join."}, "search": ["the learned potential PET-MAD, with D3's dispersion, relaxed 32 placings, and has a work of separation of 0.96 J/m² for this one", "TaC ends, before relaxing and in one cell of its face, in TaC, TaC at 2.2 Å", "SrSn ends, before relaxing and in one cell of its face, in Sr, Sn at 0.7 Å, Sn at 2.6 Å"], "other_endings": [], "bonding": "shortest distance across 2.82 Å (Sr–C, the film's atom first); contacts within 1.17 times their covalent radii and 0.7 Å of both atoms' shortest: Sr–C 5.9 per nm² at 2.82–3.13 Å, Sr–Ta 5.9 per nm² at 3.22–3.43 Å, Sn–Ta 1.7 per nm² at 3.51–3.55 Å", "structure": {"cell_A": [[3.15, 6.301, 0.0], [-15.752, 6.301, 0.0], [0.0, 0.0, 36.0]], "symbols": "Ta C Ta C Ta C Ta C Ta C Ta C Ta C Ta C Ta C Ta C Ta C Ta C Ta C Ta C Ta C Ta C Ta C Ta C Ta C Ta C Ta C Ta C Ta C Ta C Ta C Ta C Ta C Ta C Ta C Ta C Ta C Ta C Ta C Ta C Ta C Ta C Ta C Ta C Ta C Ta C Ta C Ta C Ta C Ta C Ta C Ta C Ta C Ta C Ta C Ta C Ta C Ta C Ta C Ta C Ta C Ta C Ta C Ta C Ta C Ta C Ta C Ta C Ta C Ta C Ta C Ta C Ta C Ta C Ta C Ta C Ta C Ta C Sr Sn Sn Sr Sr Sn Sn Sr Sr Sn Sn Sr Sr Sn Sn Sr Sr Sn Sn Sr Sr Sn Sn Sr Sr Sn Sn Sr Sr Sn Sn Sr Sr Sn Sn Sr Sr Sn Sn Sr", "substrate_atoms": 144, "positions_from_the_learned_potential_A": [[-11.02, 7.88, 6.73], [-12.6, 9.45, 6.51], [-12.6, 6.3, 8.87], [-11.03, 7.88, 8.79], [-11.03, 7.88, 11.04], [-9.45, 6.3, 11.04], [-12.6, 6.3, 13.31], [-11.03, 7.87, 13.26], [-11.04, 7.84, 15.49], [-12.61, 6.3, 15.59], [-12.63, 6.29, 17.72], [-11.03, 7.89, 17.86], [-11.02, 11.03, 6.73], [-15.75, 6.3, 6.51], [-12.6, 9.45, 8.87], [-11.03, 11.03, 8.79], [-11.03, 11.03, 11.04], [-9.45, 9.45, 11.04], [-12.59, 9.44, 13.28], [-11.02, 11.03, 13.24], [-10.99, 11.03, 15.43], [-12.59, 9.45, 15.49], [-12.64, 9.47, 17.53], [-11.05, 11.01, 17.79], [-7.87, 7.88, 6.73], [-9.45, 9.45, 6.51], [-9.45, 6.3, 8.87], [-7.88, 7.88, 8.79], [-7.88, 7.88, 11.04], [-6.3, 6.3, 11.04], [-9.46, 6.3, 13.3], [-7.88, 7.88, 13.23], [-7.9, 7.86, 15.4], [-9.45, 6.29, 15.55], [-9.41, 6.31, 17.65], [-7.85, 7.89, 17.75], [-11.02, 4.73, 6.73], [-12.6, 6.3, 6.51], [-9.45, 9.45, 8.87], [-11.03, 4.73, 8.79], [-11.03, 4.73, 11.04], [-6.3, 9.45, 11.04], [-9.46, 9.45, 13.29], [-11.03, 4.72, 13.26], [-11.04, 4.77, 15.48], [-9.45, 9.44, 15.51], [-9.43, 9.45, 17.57], [-11.01, 4.7, 17.85], [-4.72, 4.73, 6.73], [-6.3, 6.3, 6.51], [-6.3, 3.15, 8.87], [-4.72, 4.73, 8.79], [-4.73, 4.73, 11.04], [-3.15, 3.15, 11.04], [-6.3, 3.15, 13.29], [-4.72, 4.72, 13.26], [-4.71, 4.67, 15.48], [-6.3, 3.15, 15.52], [-6.33, 3.11, 17.59], [-4.75, 4.74, 17.85], [-4.72, 7.88, 6.73], [-6.3, 9.45, 6.51], [-6.3, 6.3, 8.87], [-4.72, 7.88, 8.79], [-4.73, 7.88, 11.04], [-3.15, 6.3, 11.04], [-6.3, 6.29, 13.27], [-4.72, 7.87, 13.22], [-4.7, 7.88, 15.39], [-6.29, 6.29, 15.47], [-6.31, 6.33, 17.5], [-4.75, 7.87, 17.72], [-7.87, 4.73, 6.73], [-9.45, 6.3, 6.51], [-6.3, 9.45, 8.87], [-7.88, 4.73, 8.79], [-7.88, 4.73, 11.04], [-6.3, 3.15, 11.04], [-6.3, 9.46, 13.27], [-7.88, 4.72, 13.24], [-7.88, 4.73, 15.43], [-6.31, 9.45, 15.46], [-6.28, 9.42, 17.48], [-7.87, 4.71, 17.8], [-1.57, 4.73, 6.73], [-3.15, 6.3, 6.51], [-3.15, 3.15, 8.87], [-1.57, 4.73, 8.79], [-1.58, 4.73, 11.04], [-0.0, 3.15, 11.04], [-3.15, 3.15, 13.31], [-1.58, 4.72, 13.25], [-1.62, 4.7, 15.46], [-3.15, 3.15, 15.61], [-3.13, 3.14, 17.77], [-1.55, 4.75, 17.83], [-1.57, 7.88, 6.73], [-6.3, 3.15, 6.51], [-3.15, 6.3, 8.87], [-1.57, 7.88, 8.79], [-1.58, 7.88, 11.04], [-0.0, 6.3, 11.04], [-3.14, 6.3, 13.29], [-1.58, 7.88, 13.26], [-1.55, 7.9, 15.48], [-3.15, 6.3, 15.51], [-3.18, 6.31, 17.56], [-1.58, 7.85, 17.85], [-14.17, 7.88, 6.73], [0.0, 3.15, 6.51], [-15.75, 6.3, 8.87], [-14.18, 7.88, 8.79], [-14.18, 7.88, 11.04], [-12.6, 6.3, 11.04], [-15.74, 6.3, 13.27], [-14.17, 7.88, 13.25], [-14.16, 7.85, 15.45], [3.14, 6.3, 15.47], [-12.61, 12.56, 17.5], [-14.2, 7.88, 17.83], [1.58, 4.73, 6.73], [0.0, 6.3, 6.51], [0.0, 3.15, 8.87], [1.58, 4.73, 8.79], [1.58, 4.73, 11.04], [-12.6, 9.45, 11.04], [-0.01, 3.15, 13.28], [1.58, 4.72, 13.21], [1.57, 4.72, 15.38], [0.01, 3.15, 15.49], [0.01, 3.18, 17.54], [1.58, 4.73, 17.7], [-1.57, 1.58, 6.73], [-3.15, 3.15, 6.51], [0.0, 6.3, 8.87], [-1.57, 1.58, 8.79], [-1.58, 1.58, 11.04], [-12.6, 12.6, 11.04], [-0.01, 6.3, 13.28], [-1.58, 1.57, 13.25], [-1.59, 1.62, 15.45], [-0.0, 6.3, 15.48], [0.05, 6.29, 17.51], [-1.55, 1.56, 17.83], [1.53, 4.49, 29.49], [-1.3, 6.38, 29.01], [-13.59, 8.27, 27.07], [-0.67, 3.86, 26.37], [-13.59, 8.28, 23.65], [-0.66, 3.86, 22.97], [1.56, 4.52, 21.03], [-1.34, 6.4, 20.45], [-2.88, 3.23, 29.49], [-5.71, 5.12, 29.01], [0.9, 7.01, 27.07], [-5.08, 2.6, 26.37], [0.9, 7.01, 23.62], [-5.09, 2.59, 23.02], [-2.89, 3.2, 21.12], [-5.63, 5.02, 20.48], [-4.14, 8.27, 29.49], [-6.97, 10.16, 29.01], [-3.51, 5.75, 27.07], [-6.35, 7.64, 26.37], [-3.5, 5.75, 23.64], [-6.34, 7.64, 22.94], [-4.11, 8.26, 21.05], [-7.07, 10.32, 20.48], [-8.55, 7.01, 29.49], [-11.39, 8.9, 29.01], [-7.92, 4.49, 27.07], [-10.76, 6.38, 26.37], [-7.91, 4.48, 23.64], [-10.76, 6.37, 23.06], [-8.57, 6.99, 21.11], [-11.34, 8.76, 20.49], [-12.96, 5.75, 29.49], [-0.04, 1.34, 29.01], [-9.18, 9.53, 27.07], [-12.02, 11.42, 26.37], [-9.19, 9.53, 23.64], [-12.02, 11.43, 22.98], [-12.97, 5.77, 21.12], [-0.02, 1.41, 20.44]], "relaxed_positions_A": [[-11.02, 7.88, 6.73], [-12.6, 9.45, 6.51], [-12.6, 6.3, 8.87], [-11.03, 7.88, 8.79], [-11.03, 7.88, 11.04], [-9.45, 6.3, 11.04], [-12.6, 6.3, 13.3], [-11.03, 7.87, 13.26], [-11.04, 7.87, 15.49], [-12.6, 6.3, 15.54], [-12.63, 6.29, 17.68], [-11.03, 7.89, 17.84], [-11.02, 11.03, 6.73], [-15.75, 6.3, 6.51], [-12.6, 9.45, 8.87], [-11.03, 11.03, 8.79], [-11.03, 11.03, 11.04], [-9.45, 9.45, 11.04], [-12.6, 9.45, 13.29], [-11.03, 11.03, 13.25], [-11.01, 11.02, 15.46], [-12.6, 9.45, 15.49], [-12.64, 9.47, 17.56], [-11.04, 11.01, 17.79], [-7.87, 7.88, 6.73], [-9.45, 9.45, 6.51], [-9.45, 6.3, 8.87], [-7.88, 7.88, 8.79], [-7.88, 7.88, 11.04], [-6.3, 6.3, 11.04], [-9.45, 6.3, 13.3], [-7.88, 7.88, 13.24], [-7.9, 7.88, 15.44], [-9.46, 6.3, 15.53], [-9.42, 6.31, 17.64], [-7.86, 7.89, 17.75], [-11.02, 4.73, 6.73], [-12.6, 6.3, 6.51], [-9.45, 9.45, 8.87], [-11.03, 4.73, 8.79], [-11.03, 4.73, 11.04], [-6.3, 9.45, 11.04], [-9.45, 9.45, 13.29], [-11.03, 4.73, 13.25], [-11.02, 4.75, 15.48], [-9.45, 9.45, 15.51], [-9.44, 9.45, 17.58], [-11.01, 4.71, 17.83], [-4.72, 4.73, 6.73], [-6.3, 6.3, 6.51], [-6.3, 3.15, 8.87], [-4.72, 4.73, 8.79], [-4.73, 4.73, 11.04], [-3.15, 3.15, 11.04], [-6.3, 3.15, 13.29], [-4.73, 4.72, 13.26], [-4.73, 4.7, 15.49], [-6.3, 3.15, 15.52], [-6.33, 3.12, 17.61], [-4.74, 4.74, 17.83], [-4.72, 7.88, 6.73], [-6.3, 9.45, 6.51], [-6.3, 6.3, 8.87], [-4.72, 7.88, 8.79], [-4.73, 7.88, 11.04], [-3.15, 6.3, 11.04], [-6.3, 6.3, 13.28], [-4.73, 7.87, 13.23], [-4.71, 7.87, 15.43], [-6.3, 6.3, 15.48], [-6.32, 6.33, 17.54], [-4.74, 7.87, 17.71], [-7.87, 4.73, 6.73], [-9.45, 6.3, 6.51], [-6.3, 9.45, 8.87], [-7.88, 4.73, 8.79], [-7.88, 4.73, 11.04], [-6.3, 3.15, 11.04], [-6.3, 9.46, 13.28], [-7.88, 4.73, 13.24], [-7.87, 4.73, 15.45], [-6.3, 9.45, 15.48], [-6.28, 9.42, 17.53], [-7.87, 4.72, 17.81], [-1.57, 4.73, 6.73], [-3.15, 6.3, 6.51], [-3.15, 3.15, 8.87], [-1.57, 4.73, 8.79], [-1.58, 4.73, 11.04], [0.0, 3.15, 11.04], [-3.15, 3.15, 13.3], [-1.58, 4.72, 13.25], [-1.6, 4.74, 15.47], [-3.15, 3.15, 15.55], [-3.13, 3.15, 17.7], [-1.56, 4.75, 17.83], [-1.57, 7.88, 6.73], [-6.3, 3.15, 6.51], [-3.15, 6.3, 8.87], [-1.57, 7.88, 8.79], [-1.58, 7.88, 11.04], [0.0, 6.3, 11.04], [-3.15, 6.3, 13.29], [-1.57, 7.88, 13.25], [-1.56, 7.88, 15.48], [-3.15, 6.3, 15.51], [-3.18, 6.31, 17.58], [-1.57, 7.86, 17.84], [-14.17, 7.88, 6.73], [0.0, 3.15, 6.51], [-15.75, 6.3, 8.87], [-14.18, 7.88, 8.79], [-14.18, 7.88, 11.04], [-12.6, 6.3, 11.04], [-15.75, 6.3, 13.28], [-14.18, 7.88, 13.25], [-14.17, 7.86, 15.46], [3.15, 6.3, 15.48], [-12.61, 12.57, 17.54], [-14.2, 7.88, 17.82], [1.58, 4.73, 6.73], [0.0, 6.3, 6.51], [0.0, 3.15, 8.87], [1.58, 4.73, 8.79], [1.58, 4.73, 11.04], [-12.6, 9.45, 11.04], [-0.0, 3.15, 13.29], [1.58, 4.73, 13.23], [1.57, 4.72, 15.42], [-0.0, 3.15, 15.5], [0.01, 3.19, 17.57], [1.58, 4.73, 17.69], [-1.57, 1.58, 6.73], [-3.15, 3.15, 6.51], [0.0, 6.3, 8.87], [-1.57, 1.58, 8.79], [-1.58, 1.58, 11.04], [-12.6, 12.6, 11.04], [-0.0, 6.31, 13.29], [-1.58, 1.58, 13.25], [-1.58, 1.6, 15.47], [0.0, 6.3, 15.49], [0.04, 6.29, 17.55], [-1.55, 1.57, 17.82], [1.53, 4.49, 29.54], [-1.31, 6.38, 29.06], [-13.59, 8.27, 27.12], [-0.68, 3.86, 26.42], [-13.59, 8.27, 23.69], [-0.65, 3.86, 23.04], [1.54, 4.52, 21.04], [-1.36, 6.4, 20.49], [-2.88, 3.23, 29.54], [-5.72, 5.12, 29.06], [0.9, 7.01, 27.12], [-5.09, 2.6, 26.42], [0.9, 7.02, 23.67], [-5.11, 2.59, 23.08], [-2.88, 3.2, 21.2], [-5.6, 5.03, 20.51], [-4.14, 8.27, 29.54], [-6.98, 10.16, 29.06], [-3.51, 5.75, 27.12], [-6.35, 7.64, 26.42], [-3.51, 5.73, 23.68], [-6.33, 7.64, 22.99], [-4.13, 8.28, 21.05], [-7.1, 10.32, 20.51], [-8.55, 7.01, 29.54], [-11.39, 8.9, 29.06], [-7.92, 4.49, 27.12], [-10.76, 6.38, 26.42], [-7.92, 4.49, 23.67], [-10.76, 6.38, 23.1], [-8.55, 7.01, 21.13], [-11.32, 8.75, 20.51], [-12.96, 5.75, 29.54], [-0.05, 1.34, 29.06], [-9.18, 9.53, 27.12], [-12.02, 11.42, 26.42], [-9.18, 9.53, 23.67], [-12.04, 11.43, 23.03], [-12.98, 5.76, 21.17], [-0.05, 1.41, 20.5]], "largest_force_eV_per_A": 0.028}, "run_times": ["structure search with the learned potential PET-MAD and D3 (184 atoms): 192 s on 16 vCPUs (AMD EPYC).", "r²SCAN+rVV10 relaxation of a slab in our DFT code, 3 runs (40 to 184 atoms): 32 to 682 s each on 16 vCPUs (AMD EPYC).", "r²SCAN+rVV10 single point of a slab in our DFT code (184 atoms): 209 s on 60 vCPUs (AMD EPYC).", "r²SCAN+rVV10 single point of a slab in our DFT code (144 atoms): 118 s on 16 vCPUs (AMD EPYC).", "r²SCAN+rVV10 single point of a slab in our DFT code (40 atoms): 98 s on 16 vCPUs (AMD EPYC)."]}